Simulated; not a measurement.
{"film": "amorphous In–Ga oxide (In:Ga = 2:1)", "defect": "one added O", "series": "Added O atoms in amorphous In–Ga oxide (In:Ga = 2:1), from site to site", "method": "Plane-wave PAW DFT in our DFT code, at the one k-point (¼, ¼, ¼) and at the film's own fixed lattice. r²SCAN found the structures, with the middle of a smooth cutoff at 330 eV in the searches and then at 540 eV. HSE06, DD-PBE0 and HISS are single points at those structures, at 510 eV. DD-PBE0 has 1/ε∞ = 0.259 of exact exchange, by the film's calculated ε∞, and HISS is a double range-separated hybrid. An even number of electrons was relaxed without spin, and then tested for a lower magnetic state in r²SCAN, but in the hybrids only at a peroxide's saddles with a narrow gap. \"HSE06, relaxed\" is no single point, but has each structure converged again in HSE06. At each charge DFT relaxed starting structures about the site. Where a first round of those gave a form of the wanted sort, with an even number of electrons, a learned potential proposed more. The lowest form of that sort was taken, which needn't be the lowest in the cell. Where hops were searched, it then settled, step by step, into any lower minimum that it reaches with its charge kept, either over less than 0.2 eV or, if that minimum is no hop away, by a way no higher than its lowest hop. The film wasn't annealed about it. At −2 the added O is an oxide ion like the rest, and is taken to be the one that is left over when all O are matched to the perfect film's sites by the least movement. At 0 two O are bonded, as a peroxide. The first starts lay within about 3.5 Å of the chosen O, and were followed wherever they relaxed to. The charge −1, which has one hole within 4.2 Å of the added O, was searched from their forms. A single hole counts as trapped if two atoms have at least 0.45 of its spin in r²SCAN, by Hirshfeld's moments. r²SCAN tends to spread a hole, and to distort the film too little about it. It may find none where a hybrid would, and the hybrids' single points may bind one too weakly. That, or a missed form, would make the correlation energy U too low. So a hole was also relaxed in HSE06 directly, with the metals pushed back from one O near the defect, and the spin set there. It began from r²SCAN's lowest minimum, or from the form with no hole, and r²SCAN's starts may include its result. In \"HSE06, relaxed\", levels and comparisons between sites take the lower of the two forms, unless that hole went over 4.2 Å away. Where it's over 0.1 eV the lower, those comparisons leave out the other methods' values that involve this charge, as a film's means always do. They leave out those values in every method where HSE06's hole didn't stay at the defect, and r²SCAN's lies over 0.2 eV above one that spread or went elsewhere. A formation energy has the Fermi level at the same method's conduction edge, counts O from ½O₂ at rest, and has Kumagai and Oba's correction for a charge's images. A level (q/q′) is the Fermi level at which those charges' lowest forms tie. Unless they say otherwise, levels are counted from the same method's conduction edge in the perfect cell, with its atoms at rest, so a positive one is in the band. The valence edge is that cell's highest filled level, and a level under it means that the holes would rather be in the band. Two charges' forms may lie at different places, and what is calculated from both then includes the energy of that move. The edges are from a 2×2×2 mesh through Γ. Electrons that spread over more than a quarter of the atoms are the band's, and give no value. Atoms' charges and spins, lengths and harmonic wavenumbers are r²SCAN's, the last with all but the defect's own atoms held. A free energy adds the ideal gases, those atoms' modes and an O₂'s spin states, less the chosen O's three modes for each O of the film that those atoms include or replace, and no other change in the film's vibrations or edges. To see whether the glass itself had relaxed, each of r²SCAN's forms was undone and relaxed, which can miss a gain. A form one hop away wasn't, and may include one. It's the end of a hop that was recorded, and others may end lower. In, Ga and Zn count as bonded to O, F or N within 2.65, 2.35 and 2.5 Å, and to Cl within 0.35 more. Two anions are bonded within 2.1 Å, or 2.3 with Cl. A metal's count of O leaves out an added O₂. Its bond to O is broken or made if it passes that length by 0.15 Å on both sides. Coordinates are in Å from the middle of the defect's anions, or from the O that has most of a lone hole, as are a form's distances to the chosen site and to other forms. The film's change leaves out any atom that is added or taken out, with its bonds.", "film's_making": "The film is modelled by 8 cubic, periodic and stoichiometric cells of 180 atoms, with no surface and no hydrogen of their own. A learned potential cooled each from a melt, at 10 K/ps from 1,900 to 700 K, at no pressure. r²SCAN relaxed the cells to zero pressure, though a cube keeps a shear stress of about 1 GPa, and aged them: it put a vacancy (neutral, and +2) or a proton at each O, or a hydride beside each metal atom, relaxed, undid that and relaxed again, and kept any form that was over 0.04 eV lower with no O–O or metal–metal bond. A wider search can still find lower ones. A sputtered or ALD film isn't made so, and its structure may differ.", "known_errors": "At 30 sites of ten such defects in three compositions, r²SCAN's search was repeated with up to twice the starts and other random shakes. Of their 55 forms, 51 kept their energy within 0.05 eV. The other four differed by 0.3 to 0.5 eV (20 to 35% of r²SCAN's mean gap), two each way, so a search can miss a lower form. In cells four times as large, relaxed again in r²SCAN at the lower cutoff and with no new search, 55 formation energies moved by 0.13 eV, and 39 levels by 0.12 (root mean squares; both about 9% of that gap). Those of charged added O, of two holes and of two trapped electrons moved by up to 0.5. At the same structures, 16 r²SCAN levels differed in VASP by 0.04 eV, and 47 formation energies by 0.08 (root mean squares; 3 and 6% of that gap). From each method's conduction edge, 27 two-electron levels of added O, and of N, F or Cl in an O's place, lay on average 0.60 eV higher in r²SCAN than in the RPA with G₀W₀'s edge, and 0.42 higher in HSE06 (20 and 14% of G₀W₀'s gap). DD-PBE0's and HISS's differed from the RPA's by 2 and 4% of it (root mean squares).", "lab_check": "No energy or level of this defect in an amorphous film was compared with a measurement, so those and their trends with composition are unchecked. We found no sound measured energy of a peroxide of In, Ga or Zn. In crystals, the enthalpies of making Li₂O₂, SrO₂ and BaO₂ from their metals' oxides and O₂ were compared with measured ones, at 298 K and with r²SCAN's harmonic modes. HSE06's were too high by 0.29 eV for each added O (a root mean square; 49% of their size), which misses our bar of 0.2 eV, DD-PBE0's by 49%, HISS's by 41% and r²SCAN's by 27%. HSE06's changes between metals were off by 17% of the measured changes, within our bar of 50%. HSE06's gap of amorphous InGaZnO₄ is 21% under measured ones, and DD-PBE0's and HISS's are 8 to 9% over.", "cell": {"atoms": "In48 Ga24 O108", "side_Å": 13.28, "film's_density_g/cm³": 6.44}, "site": "cell 6, site 78, an O that was chosen at random, apart from its cell's others", "cell's_gap_eV": {"r²SCAN": 1.55, "HSE06": 2.56, "DD-PBE0": 3.34, "HISS": 3.52, "HSE06, relaxed": 2.62}, "calculated_static_permittivity_in_the_correction": 14.8, "charges": [{"charge": "0", "starting_structures": "39", "it_is": "a peroxide ion", "bonds": ["O–O at 1.534 Å"], "its_anions": [{"atom": "O", "its_metals_(and_how_many_O_each_has)": "In at 2.18 Å (7 O), In at 2.23 Å (7 O), In at 2.26 Å (6 O)", "Bader_charge_e": -0.77}, {"atom": "O", "its_metals_(and_how_many_O_each_has)": "In at 2.17 Å (5 O), In at 2.43 Å (7 O), In at 2.56 Å (7 O)", "Bader_charge_e": -0.69}], "from_the_chosen_site_Å": 0.35, "film's_change": {"furthest_move": "O by 0.43 Å"}, "atoms_within_3.5_Å_xyz": "O 0.36 0.44 0.52; O -0.36 -0.44 -0.52; In -0.95 -0.82 1.81; In -1.18 1.92 0.05; In 1.31 -1.82 -0.67; In 2.12 1.54 -0.35; O 0.58 -2.22 1.38; O 0.22 2.41 -1.41; O 2.50 -0.23 -1.36; O -2.18 1.00 1.79; O -2.82 1.04 -1.03; O 0.33 0.62 3.27; O 2.88 0.78 1.57; Ga -2.43 -0.14 -2.40; O -1.95 -1.92 -2.09; O -2.52 -2.06 1.20", "its_own_atoms'_wavenumbers_cm⁻¹": [804, 432, 423, 398, 253, 185], "formation_energy_eV": {"r²SCAN": 0.94, "HSE06": 1.16, "DD-PBE0": 1.15, "HISS": 1.1, "HSE06, relaxed": 1.14}, "to_add_for_a_free_energy_eV": {"against": "0.2 bar of O₂"}}, {"charge": "−1", "starting_structures": "17, of which 13 trapped their charge on other atoms", "its_anions": [{"atom": "O", "its_metals_(and_how_many_O_each_has)": "Ga at 1.93 Å (5 O), Ga at 1.97 Å (5 O), In at 2.26 Å (6 O)", "Bader_charge_e": -1.02, "spin": 0.48}], "atoms_with_at_least_0.1_of_the_hole's_spin": [{"atom": "O", "its_metals_(and_how_many_O_each_has)": "Ga at 1.93 Å (5 O), Ga at 1.97 Å (5 O), In at 2.26 Å (6 O)", "Bader_charge_e": -1.02, "spin": 0.48, "is_the_defect's_own_atom": true}, {"atom": "O", "its_metals_(and_how_many_O_each_has)": "Ga at 1.88 Å (5 O), Ga at 1.96 Å (5 O), In at 2.18 Å (5 O)", "Bader_charge_e": -1.05, "spin": 0.41, "from_the_first_Å": 2.2, "is_the_defect's_own_atom": false}], "from_the_chosen_site_Å": 5.37, "film's_change": {"furthest_move": "O by 0.66 Å", "move_over_0.5_Å": "2 O", "bonds_broken": "1 In–O and 1 Ga–O", "bonds_made": "1 In–O"}, "atoms_within_3.5_Å_xyz": "O 0.00 0.00 0.00; Ga -0.47 -1.81 0.46; Ga 1.04 1.15 1.21; O -0.84 1.69 1.13; In -0.83 0.24 -2.09; O 1.07 -1.83 1.52; O -1.38 -1.73 -1.54; O 0.44 1.97 -2.10; O 2.73 0.94 0.48; O 1.04 -0.72 -2.84; O -2.12 -2.06 1.29; O -2.53 1.22 -1.59; O 0.72 0.92 3.04; O 0.12 -3.43 -0.38", "formation_energy_eV": {"r²SCAN": 0.61, "HSE06": 0.85, "DD-PBE0": 0.5, "HISS": 0.36, "HSE06, relaxed": 0.78}, "of_which_the_images'_correction_in_r²SCAN_eV": 0.08, "the_hole_as_it_relaxed_in_HSE06_directly,_with_that_method's_lengths_and_spins": {"its_anions": [{"atom": "O", "its_metals_(and_how_many_O_each_has)": "Ga at 1.96 Å (5 O), Ga at 2.00 Å (5 O), In at 2.28 Å (6 O)", "spin": 0.59}], "atoms_with_at_least_0.1_of_the_hole's_spin": [{"atom": "O", "its_metals_(and_how_many_O_each_has)": "Ga at 1.96 Å (5 O), Ga at 2.00 Å (5 O), In at 2.28 Å (6 O)", "spin": 0.59, "is_the_defect's_own_atom": true}, {"atom": "O", "its_metals_(and_how_many_O_each_has)": "Ga at 1.87 Å (5 O), Ga at 1.94 Å (5 O), In at 2.13 Å (5 O)", "spin": 0.33, "from_the_first_Å": 2.16, "is_the_defect's_own_atom": false}], "from_the_chosen_site_Å": 5.37, "from_the_other_charges'_forms_Å": {"0": 5.3, "−2": 1.4}, "film's_change": {"furthest_move": "O by 0.68 Å", "move_over_0.5_Å": "1 O", "bonds_broken": "1 In–O and 2 Ga–O", "bonds_made": "1 In–O"}, "formation_energy_eV": {"HSE06, relaxed": 0.78}}}, {"charge": "−2", "starting_structures": "39", "it_is": "an oxide ion", "its_anions": [{"atom": "O", "its_metals_(and_how_many_O_each_has)": "Ga at 1.86 Å (4 O), In at 2.04 Å (5 O), In at 2.19 Å (6 O)", "Bader_charge_e": -1.28}], "from_the_chosen_site_Å": 6.47, "film's_change": {"furthest_move": "O by 1.56 Å", "move_over_0.5_Å": "6 O and 1 In", "bonds_broken": "7 In–O and 2 Ga–O", "bonds_made": "3 In–O and 2 Ga–O"}, "atoms_within_3.5_Å_xyz": "O 0.00 0.00 0.00; Ga -0.62 -0.84 1.54; In -1.32 1.00 -1.20; In 0.17 -1.79 -1.25; O -0.16 -2.58 0.78; O -2.09 -1.33 -1.27; O 0.62 -0.39 2.79; O 0.01 2.73 -1.15; O 1.11 -0.67 -2.68; Ga 1.72 2.14 -1.58; O -2.38 -0.88 1.93; O -0.97 2.00 2.35; O 2.35 1.74 1.67; Ga 0.86 1.84 2.73; O 2.21 -2.47 -0.76; O 3.07 0.94 -1.21; O -2.91 1.87 -0.30", "its_own_atoms'_wavenumbers_cm⁻¹": [635, 416, 390], "formation_energy_eV": {"r²SCAN": -0.68, "HSE06": -0.84, "DD-PBE0": -1.53, "HISS": -1.87, "HSE06, relaxed": -0.95}, "of_which_the_images'_correction_in_r²SCAN_eV": 0.3, "to_add_for_a_free_energy_eV": {"against": "0.2 bar of O₂"}}], "between_the_charges'_forms_in_r²SCAN_Å": {"0 and −1": 5.3, "0 and −2": 6.4, "−1 and −2": 1.4}, "levels_from_the_conduction_edge_eV": {"(0/−2)": {"r²SCAN": -0.81, "HSE06": -1.0, "DD-PBE0": -1.34, "HISS": -1.49, "HSE06, relaxed": -1.04}, "(0/−1)": {"r²SCAN": -0.34, "HSE06": -0.31, "DD-PBE0": -0.65, "HISS": -0.74, "HSE06, relaxed": -0.36}, "(−1/−2)": {"r²SCAN": -1.29, "HSE06": -1.69, "DD-PBE0": -2.03, "HISS": -2.23, "HSE06, relaxed": -1.73}}, "those_levels_over_the_valence_edge_eV": {"(0/−2)": {"r²SCAN": 0.74, "HSE06": 1.56, "DD-PBE0": 2.0, "HISS": 2.03, "HSE06, relaxed": 1.58}, "(0/−1)": {"r²SCAN": 1.21, "HSE06": 2.25, "DD-PBE0": 2.69, "HISS": 2.78, "HSE06, relaxed": 2.26}, "(−1/−2)": {"r²SCAN": 0.26, "HSE06": 0.87, "DD-PBE0": 1.31, "HISS": 1.28, "HSE06, relaxed": 0.89}}, "correlation_energy_U,_the_second_electron's_level_less_the_first's_eV": {"r²SCAN": -0.95, "HSE06": -1.38, "DD-PBE0": -1.38, "HISS": -1.49, "HSE06, relaxed": -1.37}, "stablest_of_these_charges_at_the_conduction_edge,_before_any_hop": {"r²SCAN": "−2", "HSE06": "−2", "DD-PBE0": "−2", "HISS": "−2", "HSE06, relaxed": "−2"}, "those_methods_agree_on_it": true, "notes": ["At charge −2, this is the form into which it settled while its hops were searched, 0.32 eV under the first search's lowest in r²SCAN.", "At charge −1, r²SCAN's search also reached a form that is 0.36 eV lower, but isn't counted, as it traps its charge on other atoms."], "note_on_the_runs": "A run of rough relaxations has up to four, with the time of all and the steps of the longest.", "run_times": ["rough r²SCAN relaxations of a search, in our DFT code, 47 runs (180 to 181 atoms): 155 to 1,793 s each on 4 vCPUs (AMD EPYC, AMD EPYC 9755, Intel Xeon).", "relaxations with a learned potential, and not DFT, 2 runs (181 atoms): 8 s each on one shared H100.", "r²SCAN relaxation and single point, in our DFT code, 9 runs (180 to 181 atoms): 166 to 746 s each on 8 vCPUs (AMD EPYC, AMD EPYC 9755, Intel Xeon).", "single points in HSE06, DD-PBE0, HISS, with the search for lower states, in our DFT code, 6 runs (181 atoms): 41 to 139 s each on one H100.", "HSE06 relaxation and single point, in our DFT code, 8 runs (181 atoms): 23 to 68 s each on one H100.", "r²SCAN force constants by finite differences, in our DFT code, 4 runs (180 to 181 atoms): 221 to 974 s each on 8 vCPUs (AMD EPYC, AMD EPYC 9755, Intel Xeon).", "the molecule O₂ in each method, in our DFT code (2 atoms): 82 s on one H200.", "rough r²SCAN relaxations of a search, in our DFT code (180 atoms): 60 s on 8 vCPUs (AMD EPYC).", "single points in HSE06, DD-PBE0, HISS, with the search for lower states, in our DFT code (180 atoms): 38 s on one H200.", "HSE06 relaxation and single point, in our DFT code (180 atoms): 20 s on one H200.", "single points in r²SCAN, HSE06, DD-PBE0, HISS, with the search for lower states, in our DFT code (180 atoms): 132 s on one H200.", "single points in HSE06, with the search for lower states, in our DFT code (180 atoms): 38 s on one H200."]}